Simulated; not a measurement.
{"formula": "AgMg3Se4", "space_group": "Pm-3m", "property": "electric field gradients and quadrupole couplings", "method": {"name": "r²SCAN", "program": "dft", "known_error": "In our tests on 74 crystals, 83 quadrupole couplings of various elements lay typically 10% from the measured ones, and within 25% four times in five, though small ones can be far off."}, "notes": ["The gradients are for atoms at rest. Vzz is the tensor's principal value of largest size. A coupling is the size of eQVzz/h, for the isotope's tabulated quadrupole moment Q (Stone, IAEA, INDC(NDS)-0833, 2021). A site's number counts its element's sites in the structure's order."], "caution": "Some of these results are doubtful; see the notes after them.", "structure": {"cell": {"a": 5.477}, "sites": [["Ag", "1a", 0, 0, 0], ["Mg", "3c", 0, 0.5, 0.5], ["Se", "1b", 0.5, 0.5, 0.5], ["Se", "3d", 0.5, 0, 0]], "relaxed_in": "r²SCAN", "starting_structure": "a calculated one, made by putting other elements into a structure from the Materials Project or the Crystallography Open Database and relaxing it with the learned potential PET-OMat"}, "values": {"sites": {"Ag": {"Vzz_1e21_V_per_m2": 0.0}, "Mg": {"Vzz_1e21_V_per_m2": -0.04}, "Se1": {"Vzz_1e21_V_per_m2": 0.0}, "Se2": {"Vzz_1e21_V_per_m2": 20.7, "asymmetry": 0.0}}}, "ground_state": {"method": "r²SCAN", "program": "dft", "energy_above_hull_meV_per_atom": 22, "magnetic_order": "none"}, "notes_on_the_results": {"notes": ["Among the atoms of Mg, Vzz lies along 3 different directions.", "At Se2, a coarser mesh of k-points may change the gradient by up to a quarter, or by 0.04 × 10²¹ V/m² where it is small.", "At Mg the asymmetry comes out as 0.00, with Vzz along ⟨100⟩ (towards a neighbouring Se), and 25Mg's coupling and highest NQR line as 0.17 and 0.051 MHz. Only Vzz is given as a value, and it shows only that the gradient is near zero, since in a metal so small a one may be mostly the k-mesh's noise."]}, "run_times": {"this_property": ["r²SCAN single point with electric field gradients, 2 runs (8 atoms): 12 s (2,916 k-points) and 12 s (1,372 k-points) on 4 vCPUs (AMD EPYC)."]}}